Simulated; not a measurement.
{"formula": "Ca4Al2Si2O11", "space_group": "C2", "property": "point defect", "of": {"defect": "V on Al's site"}, "method": {"name": "r²SCAN supercell at one k-point, searched from several starting structures in PBEsol, corrected for its size, and set against HSE06's band edges", "program": "VASP 6.6.1, with our DFT code for the band edges and the permittivity, and pydefect 0.10.1 for the correction", "known_error": "Twenty-nine levels of Ti to Cu, nearly all in tetrahedral semiconductors, were 0.2 eV from measured ones on average, but both in gaps of over 3.5 eV were 0.8 too high; formation energies were 0.5 eV off for Schottky and Frenkel pairs, nearly all in halides, and a like calculation of neutral oxygen vacancies was 0.8 eV off."}, "notes": ["Charges from +2 to −4 were calculated, in a supercell of 76 atoms whose images lie 10.4 Å apart. There, at one mean-value k-point, away from Γ, VASP relaxed 39 defect structures with PBEsol, and then, with r²SCAN, the best at each charge that the defect held. A relaxation stops, often at its first step in the second functional, once it is predicted to gain under 4 meV more in the first or 8 meV in the second, and that gain is counted. One that runs out of steps may have up to 50 meV left. The size correction (after Kumagai and Oba) uses a static permittivity of 11.6 to 19.1 by axis.", "Only the nearest neighbours are listed, so longer bonds may be left out.", "The remaining notes are on the crystal's structure and ground state.", "The gap in r²SCAN is typically 20 to 30% too narrow, by our tests."], "caution": "Some of these results are doubtful; see the notes after them.", "values": {"stable_charges": null, "transition_levels": null, "formation_energy_with_fermi_level_at_valence_band_top_eV": null, "formation_energy_with_fermi_level_in_mid_gap_eV": null}, "structure": {"cell": {"a": 9.146, "b": 5.206, "c": 9.125, "beta": 109.52}, "sites": [["Ca", "2a", 0, 0, 0], ["Ca", "2b", 0, 0.5685, 0.5], ["Ca", "4c", 0.2382, 0.5061, 0.2215], ["Al", "4c", 0.1277, 0.507, 0.8793], ["Si", "4c", 0.1095, 0.0157, 0.3389], ["O", "2a", 0, 0.5334, 0], ["O", "4c", 0.0163, 0.7931, 0.7535], ["O", "4c", 0.0203, 0.2893, 0.2812], ["O", "4c", 0.1662, 0.9541, 0.5193], ["O", "4c", 0.2249, 0.2251, 0.9906], ["O", "4c", 0.2483, 0.9957, 0.2622]], "relaxed_in": "r²SCAN", "starting_structure": "a calculated one from the Materials Cloud three-dimensional crystals database, as copied in the data set Massive Atomic Diversity"}, "ground_state": {"method": "r²SCAN", "program": "our DFT code", "energy_above_hull_meV_per_atom": 34, "magnetic_order": "none"}, "notes_on_the_results": {"notes": ["The band edges are HSE06's, by our DFT code, 6.6 eV apart. Aligned by the mean electrostatic potential, HSE06's valence-band top lies 0.82 eV below r²SCAN's, and its conduction-band bottom 0.19 eV above r²SCAN's, whose gap is 5.56 eV with the supercell's settings. Unless it is said below, a deep level stays put while those edges move, so its depth changes by that edge's shift.", "The defect's levels aren't settled, since at a charge of −4 the whole cell rearranged. Started from the same rearrangement, the perfect supercell gains nothing that matters in PBEsol, so the rearrangement is the defect's own, and reaches too far for this cell.", "The study goes on without counting those runs of the defect, so none of the numbers below is settled. As the Fermi level rises through the gap, the defect's charge goes from +2 to +1, then 0, then −1, then −3. (+2/+1) lies 1.90 eV above the valence-band top and 4.67 eV below the conduction-band bottom. (+1/0) lies 2.90 eV above the valence-band top and 3.67 eV below the conduction-band bottom. (0/−1) lies 4.38 eV above the valence-band top and 2.19 eV below the conduction-band bottom. (−1/−3) lies 5.97 eV above the valence-band top and 0.60 eV below the conduction-band bottom. It takes more than one electron at once (negative U), and there the charge −2 lies 0.62 eV higher.", "At a charge of +2, it has 6 O at 1.75 to 2.04 Å, where Al had 6 O at 1.84 to 1.98 Å. At a charge of +1, with one unpaired electron and 89% of the atoms' spin on one V, it has 6 O at 1.77 to 2.06 Å, where Al had 6 O at 1.84 to 1.98 Å. At a charge of 0, with two unpaired electrons and 96% of the atoms' spin on one V, it has 6 O at 1.91 to 2.06 Å, where Al had 6 O at 1.84 to 1.98 Å. At a charge of −1, with three unpaired electrons and 94% of the atoms' spin on one V, it has 6 O at 2.02 to 2.10 Å, where Al had 6 O at 1.84 to 1.98 Å. At a charge of −3, with three unpaired electrons and 92% of the atoms' spin on one V, it has 5 O at 2.00 to 2.08 Å, where Al had 6 O at 1.84 to 1.98 Å (of which 1 O is now 3.47 Å away), and one O atom has moved 2.2 Å away from the defect's site.", "Formation energy, not settled: 0.47 eV with the Fermi level in mid-gap (−4.34 eV at the valence-band top and −2.93 eV at the conduction-band bottom), under the conditions of growth that favour the defect most, with chemical potentials, counted from the elements at 0 K, of −1.17 eV for V and −2.77 eV for Al, in equilibrium with solid Ca₂SiO₄ from the Materials Project, solid Ca₂Al₂SiO₇ from the Materials Project, solid CaV₂O₄ from the Materials Project and solid Ca₃Al₂Si₃O₁₂ from the Materials Project. Where the energy is below zero, the defect would form until it had moved the Fermi level. These energies put the crystal 34 meV per atom above its competing phases of other formulas, so it is taken as level with them, which narrows the chemical potentials' range or fixes them.", "At a charge of +1 the defect can capture an electron from the conduction-band bottom, which frees 3.67 eV. Its luminescence isn't settled, since its levels aren't, so these numbers are only for information. The atoms then move, by 1.9 amu^½ Å in mass-weighted distance, and give 1.24 eV to phonons, so the emission peaks at 2.43 eV. Of that relaxation, 0.52 eV is the correction for the cell's size, mostly for the ions' polarisation beyond it. The motion and its forces are only those within the cell. By the forces that set off that motion, the phonons' mean energy is 92 meV, and so the Huang–Rhys factor is 13. That makes the band 0.79 eV wide at half its height in the cold, and 0.82 eV at 300 K. The two states' parabolas cross 1.2 eV up, which is the classical barrier to capture without light. Any error in HSE06's gap passes into these energies.", "At a charge of −3 and −4 at least one starting structure didn't settle, or rearranged the whole cell, and is left out. Where V has a partly filled d or f shell, its levels are less sure, since r²SCAN misplaces such a shell.", "These further numbers aren't settled. Another state at a charge of −4 isn't counted, since the whole cell rearranged. If it is counted, then by r²SCAN's own states, at +2, +1, 0, −1, −2, −3 and −4, (−3/−4) lies 0.09 eV below the conduction-band bottom."]}, "run_times": {"this_property": ["Our DFT code, r²SCAN single point (19 atoms, 64 k-points): 16 s on 4 vCPUs (AMD EPYC).", "Our DFT code, HSE06 single point with band energies (19 atoms, 24 k-points, bands at 1 k-point): 52 s on 16 vCPUs (AMD EPYC).", "Our DFT code, r²SCAN single point with band energies (19 atoms, 98 k-points, bands at 4 k-points): 20 s on 4 vCPUs (AMD EPYC).", "Our DFT code, r²SCAN DFPT Γ-point phonons, permittivity and Born charges with their ground state (19 atoms, 64 k-points, further k-points of its own for the field's response): 36 s on 16 vCPUs (AMD EPYC).", "pydefect, finite-size charge corrections, 40 runs: 2 to 4 s each on 4 vCPUs, summing to 1.7 min.", "Its runs, timed or not, include those on the perfect crystal, and any on an element, but not those behind its hull of competing phases."]}}